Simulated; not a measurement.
{"series": "A molecule parts over two of the surface's atoms (the proton's relay: none; the surface: fluorinated bixbyite In₂O₃(111), with 10.1 F per nm²; the atoms to which its halves are drawn: In and O)", "what_changes": "the etchant", "about": "These values are gathered from the members' own records, and the series may have further members that aren't given here. A pair of members is compared in the methods that have both. The methods disagree on it if two put it in opposite orders, each by more than any stated margin, and it's otherwise too close to tell if one is within that margin. Signs are counted likewise. A percentage is null where the mean size is within the margin. Agreement between methods doesn't show that they're right.", "quantities": [{"quantity": "the largest rise on the whole way from the reactants to the products, any desorption included, in eV", "methods_and_checks": ["Plane-wave PAW DFT on slabs in the DFT code, with no zero-point terms. A learned potential proposed the structures, r²SCAN+rVV10 converged them, and any other method is a single point on those. This sort of step hasn't been checked against measurements. Where 17 saddles from the same search were set against experiments, mostly for small molecules on silicon and metals, r²SCAN+rVV10's energy from the gas was off by 0.38 eV on average (70% of their mean size), and too low in 16. RPBE has no dispersion term, so can put a state that dispersion binds, as it does a large adsorbed molecule, far too high. The methods' agreement is therefore also counted without it."], "members": [{"member": "HBr", "note": "No saddle was found. Its own record lists a doubt.", "r²SCAN+rVV10": 0.0}, {"member": "HCl", "note": "A path with no barrier was found. The rise from the adsorbed complex is unknown."}, {"member": "HF", "note": "Its own record lists a doubt.", "r²SCAN+rVV10": 0.62, "HSE06-D3(BJ)": 0.65, "rev-vdW-DF2": 0.62, "RPBE": 0.67, "ωB97M-V": 0.65}]}, {"quantity": "the reaction energy, in eV", "methods_and_checks": ["Plane-wave PAW DFT on slabs in the DFT code, with no zero-point terms. A learned potential proposed the structures, r²SCAN+rVV10 converged them, and any other method is a single point on those. This sort of step hasn't been checked against measurements. Where 17 saddles from the same search were set against experiments, mostly for small molecules on silicon and metals, r²SCAN+rVV10's energy from the gas was off by 0.38 eV on average (70% of their mean size), and too low in 16. RPBE has no dispersion term, so can put a state that dispersion binds, as it does a large adsorbed molecule, far too high. The methods' agreement is therefore also counted without it."], "members": [{"member": "HBr", "note": "Its own record lists a doubt. Its path ends as Br (on 1 In) + H (on 1 O).", "r²SCAN+rVV10": -1.08, "HSE06-D3(BJ)": -1.09, "rev-vdW-DF2": -0.85, "RPBE": -0.33, "ωB97M-V": -1.03}, {"member": "HCl", "note": "Its own record lists a doubt. Its path ends as Cl (on 1 In) + H (on 1 O).", "r²SCAN+rVV10": -0.92, "HSE06-D3(BJ)": -0.89, "rev-vdW-DF2": -0.68, "RPBE": -0.18, "ωB97M-V": -0.87}, {"member": "HF", "note": "Its own record lists a doubt. Its path ends as F (on 1 In) + H (on 1 O). It's to the lowest product found, which is at another bond or site than the path. The path's own is -0.65 eV in r²SCAN+rVV10. The lowest product also has In95–O114 parted, which its energy includes. The lowest product found is another form of F (on 1 In) + H (on 1 O). ", "r²SCAN+rVV10": -0.85, "HSE06-D3(BJ)": -0.68, "rev-vdW-DF2": -0.59, "RPBE": -0.12, "ωB97M-V": -0.73}], "agreement": {"margin": 0.03, "all methods but RPBE": {"on_each_member's_sign": {"agree": 3, "disagree": 0}, "on_each_pair's_order": {"agree": 3, "disagree": 0}}, "all methods": {"on_each_member's_sign": {"agree": 3, "disagree": 0}, "on_each_pair's_order": {"agree": 3, "disagree": 0}}, "HSE06-D3(BJ) against r²SCAN+rVV10": {"on_each_member's_sign": {"agree": 3, "disagree": 0}, "on_each_pair's_order": {"agree": 3, "disagree": 0}, "mean_difference": 0.0633, "mean_absolute_difference_as_percent_of_the_mean_size": 7.4, "mean_absolute_difference_in_changes_between_members_as_percent_of_their_mean_size": 78.3}, "rev-vdW-DF2 against r²SCAN+rVV10": {"on_each_member's_sign": {"agree": 3, "disagree": 0}, "on_each_pair's_order": {"agree": 3, "disagree": 0}, "mean_difference": 0.243, "mean_absolute_difference_as_percent_of_the_mean_size": 25.6, "mean_absolute_difference_in_changes_between_members_as_percent_of_their_mean_size": 13.0}, "ωB97M-V against r²SCAN+rVV10": {"on_each_member's_sign": {"agree": 3, "disagree": 0}, "on_each_pair's_order": {"agree": 3, "disagree": 0}, "mean_difference": 0.0733, "mean_absolute_difference_as_percent_of_the_mean_size": 7.7, "mean_absolute_difference_in_changes_between_members_as_percent_of_their_mean_size": 30.4}, "RPBE against r²SCAN+rVV10": {"on_each_member's_sign": {"agree": 3, "disagree": 0}, "on_each_pair's_order": {"agree": 3, "disagree": 0}, "mean_difference": 0.74, "mean_absolute_difference_as_percent_of_the_mean_size": 77.9, "mean_absolute_difference_in_changes_between_members_as_percent_of_their_mean_size": 8.7}}}, {"quantity": "the adsorption energy, in eV", "methods_and_checks": ["Plane-wave PAW DFT on slabs in the DFT code, with no zero-point terms. A learned potential proposed the structures, r²SCAN+rVV10 converged them, and any other method is a single point on those. This sort of step hasn't been checked against measurements. Where 17 saddles from the same search were set against experiments, mostly for small molecules on silicon and metals, r²SCAN+rVV10's energy from the gas was off by 0.38 eV on average (70% of their mean size), and too low in 16. RPBE has no dispersion term, so can put a state that dispersion binds, as it does a large adsorbed molecule, far too high. The methods' agreement is therefore also counted without it."], "members": [{"member": "HCl", "note": "Its own record lists a doubt.", "r²SCAN+rVV10": -0.47, "HSE06-D3(BJ)": -0.32, "rev-vdW-DF2": -0.34, "RPBE": 0.2, "ωB97M-V": -0.37}, {"member": "HF", "note": "Its own record lists a doubt.", "r²SCAN+rVV10": -1.14, "HSE06-D3(BJ)": -1.0, "rev-vdW-DF2": -0.94, "RPBE": -0.59, "ωB97M-V": -1.01}], "agreement": {"margin": 0.03, "all methods but RPBE": {"on_each_member's_sign": {"agree": 2, "disagree": 0}, "on_each_pair's_order": {"agree": 1, "disagree": 0}}, "all methods": {"on_each_member's_sign": {"agree": 1, "disagree": 1}, "on_each_pair's_order": {"agree": 1, "disagree": 0}}, "HSE06-D3(BJ) against r²SCAN+rVV10": {"on_each_member's_sign": {"agree": 2, "disagree": 0}, "on_each_pair's_order": {"agree": 1, "disagree": 0}, "mean_difference": 0.145, "mean_absolute_difference_as_percent_of_the_mean_size": 18.0, "mean_absolute_difference_in_changes_between_members_as_percent_of_their_mean_size": 1.5}, "rev-vdW-DF2 against r²SCAN+rVV10": {"on_each_member's_sign": {"agree": 2, "disagree": 0}, "on_each_pair's_order": {"agree": 1, "disagree": 0}, "mean_difference": 0.165, "mean_absolute_difference_as_percent_of_the_mean_size": 20.5, "mean_absolute_difference_in_changes_between_members_as_percent_of_their_mean_size": 10.4}, "ωB97M-V against r²SCAN+rVV10": {"on_each_member's_sign": {"agree": 2, "disagree": 0}, "on_each_pair's_order": {"agree": 1, "disagree": 0}, "mean_difference": 0.115, "mean_absolute_difference_as_percent_of_the_mean_size": 14.3, "mean_absolute_difference_in_changes_between_members_as_percent_of_their_mean_size": 4.5}, "RPBE against r²SCAN+rVV10": {"on_each_member's_sign": {"agree": 1, "disagree": 1}, "on_each_pair's_order": {"agree": 1, "disagree": 0}, "mean_difference": 0.61, "mean_absolute_difference_as_percent_of_the_mean_size": 75.8, "mean_absolute_difference_in_changes_between_members_as_percent_of_their_mean_size": 17.9}}}]}